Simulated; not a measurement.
{"formula": "CdZn4Te5", "space_group": "P3m1", "property": "lattice thermal conductivity", "of": {"temperature_K": 600}, "method": {"name": "the phonons' Boltzmann equation with three-phonon, four-phonon and isotope scattering, and wave-like tunnelling between branches, on forces from r²SCAN+rVV10", "program": "The DFT code, phono3py 4.13 and FourPhonon 1.3, with our own scripts for the force constants", "known_error": "In our tests near 300 K, some in PBEsol, crystals that were too anharmonic for this method or had imaginary modes came out at 0.3 to 4 times the measured value."}, "notes": ["Cd and Zn are ordered here on sites with like surroundings, over which a real sample may mix them at random. The conductivity is the ordered model's. Scattering by disorder is left out, so the disordered alloy's may be several times lower, above all where it mixes unlike masses.", "An element's sites are numbered in the order in which the structure lists them.", "Wavevectors q are in the reciprocal axes of the conventional cell.", "The values leave out spin–orbit coupling.", "The remaining notes are on the crystal's structure and ground state.", "The gap in r²SCAN+rVV10 is typically 20 to 30% too narrow, by our tests.", "With spin–orbit coupling a gap in r²SCAN+rVV10 is usually too narrow, so it needn't be nearer the real one than the gap without."], "caution": "Some of these results are doubtful; see the notes after them.", "values": {"conductivity_W_per_m_K": null}, "structure": {"cell": {"a": 4.34, "c": 35.983}, "sites": [["Cd", "1a", 0, 0, 0], ["Cd", "1a", 0, 0, 0.2073], ["Zn", "1a", 0, 0, 0.4069], ["Zn", "1a", 0, 0, 0.602], ["Zn", "1a", 0, 0, 0.7971], ["Zn", "1b", "1/3", "2/3", 0.1017], ["Zn", "1b", "1/3", "2/3", 0.3093], ["Zn", "1b", "1/3", "2/3", 0.5044], ["Zn", "1b", "1/3", "2/3", 0.6995], ["Zn", "1b", "1/3", "2/3", 0.8944], ["Te", "1a", 0, 0, 0.0779], ["Te", "1a", 0, 0, 0.2852], ["Te", "1a", 0, 0, 0.4802], ["Te", "1a", 0, 0, 0.6754], ["Te", "1a", 0, 0, 0.8705], ["Te", "1b", "1/3", "2/3", 0.1748], ["Te", "1b", "1/3", "2/3", 0.3827], ["Te", "1b", "1/3", "2/3", 0.5778], ["Te", "1b", "1/3", "2/3", 0.7729], ["Te", "1b", "1/3", "2/3", 0.9675]], "relaxed_in": "r²SCAN+rVV10", "starting_structure": "a calculated one from the Alexandria database"}, "ground_state": {"method": "r²SCAN+rVV10", "program": "dft", "energy_above_hull_meV_per_atom": 18, "magnetic_order": "none"}, "notes_on_the_results": {"notes": ["The conductivity isn't settled, since in displacements as large as thermal motion's at 600 K the cubic forces are 31.9% of the harmonic ones, and we trust force constants of the lattice at rest only up to 30%. Its phonons' widths are on average 3.8% of their frequencies. The fitted force constants give no imaginary phonon.", "The solution itself came to 2.55 W/(m K), as a mean over directions. That and the figures below may be far off, and count as no values. In our tests, crystals that were too anharmonic mostly came out at 0.4 to 0.9 times their measured conductivities, but CuI at 4 times. The force constants were fitted to the forces in 70 randomly displaced supercells, with Born charges found by perturbation theory with r²SCAN.", "By direction, the solution came to 2.88 W/(m K) in the plane of a and b, and 1.88 along c.", "The heat capacity is 1.40 MJ/(m³ K). In displacements as large as classical thermal motion's, the cubic forces are 32% of the harmonic ones. The strongest bonds set that figure, which says little of a loosely held atom. Over all the modes, most of which carry little heat, the phonons' widths are on average 3.8% of their frequencies, and would be 1.7% without four-phonon scattering. Four-phonon collisions make 36% of the scattering of those that carry the heat.", "Half of the heat is carried by phonons below 32 cm⁻¹, and nine tenths below 84, in a spectrum that reaches 205. Half is carried by free paths of over 35 nm, in modes that hold 1.2% of the heat capacity. Half is carried by phonons that are faster than 1.7 km/s, and half by those that live longer than 23 ps. These medians follow whichever modes still carry the heat, so more scattering can raise them.", "By frequency, in steps of 20 cm⁻¹ from zero, the shares of the heat are 22, 37, 20, 10, 6 and 4%, with 2% above 120. By branch, counted from the lowest at each wavevector, the first 6 carry 10, 11, 4, 6, 5 and 5%, and the other 54 together 58%.", "These are the 8 modes with the largest shares of the heat on this mesh of 363 wavevectors, each with its number of equivalent wavevectors, its frequency, speed and lifetime, and their joint share: branch 8 at q = (1/11, 0, 0), ×6, 30 cm⁻¹, 3.3 km/s, 44 ps, 5.6%; branch 1 at q = (1/11, 0, 0), ×6, 14 cm⁻¹, 1.7 km/s, 110 ps, 3.7%; branch 2 at q = (1/11, 0, 1/3), ×6, 16 cm⁻¹, 1.9 km/s, 93 ps, 3.3%; branch 8 at q = (1/11, 0, 1/3), ×6, 32 cm⁻¹, 2.8 km/s, 36 ps, 2.9%; branch 8 at q = (0, 1/11, 1/3), ×6, 32 cm⁻¹, 2.7 km/s, 39 ps, 2.8%; branch 5 at q = (0, 0, 1/3), ×2, 13 cm⁻¹, 4.2 km/s, 140 ps, 2.7%; branch 2 at q = (0, 1/11, 1/3), ×6, 16 cm⁻¹, 1.9 km/s, 75 ps, 2.6%; branch 10 at q = (0, 0, 1/3), ×2, 26 cm⁻¹, 4.1 km/s, 67 ps, 2.0%. The modes nearest Γ also stand for the longer waves that the mesh misses, so their shares, and those of the lowest frequencies, depend on the mesh. The four-phonon rates are sampled at random, so the lifetime and share of a mode that is scattered mostly that way can be far off.", "It would be 66% higher without four-phonon scattering, 1% higher with one isotope of each element, and 1% lower by relaxation times, which treat every collision as resisting the flow. Tunnelling between modes gives 7% of it, or 0.18 W/(m K), which is left out of the shares of the heat above. Our own correction for the longest sound waves, which phono3py's mesh samples poorly, gives 9% of the conductivity. In grains of 100 nm, whose walls scatter every phonon, it is 1.72 W/(m K), or 67% as much. Of the heat in those grains, tunnelling aside, half is carried below 46 cm⁻¹ and nine tenths below 94, and the lowest three branches carry 17%. With the bulk crystal's tunnelling, the conductivity within such a grain is 2.05 W/(m K) along a, 2.05 along b and 1.08 along c. Tunnelling isn't calculated again for the mean values without four-phonon scattering, with one isotope of each element and in grains, but is held at 0.18 W/(m K).", "By the fitted force constants, the lowest optical mode at Γ is 15 cm⁻¹, moving the atoms mostly perpendicular to c, with 62% of its kinetic energy on Te (14% on Te10 and 11% on Te7), 25% on Zn and 13% on Cd (13% on Cd1); and the lowest mode of the waves that double the cell, at A, is 8 cm⁻¹, moving the atoms mostly perpendicular to c, with 65% of its kinetic energy on Te (11% on Te4 and 11% on Te8) and 31% on Zn. Under 40 cm⁻¹ the fit can be off by tens of cm⁻¹, and can hide a weak instability.", "In its harmonic spectrum, by frozen waves, a mode at Γ or on the zone's boundary is too soft, beside the calculation's noise, to be sure of its frequency or that it's real.", "The remaining notes are on the crystal's structure and ground state.", "The ground state's band edges weren't searched for again with spin–orbit coupling, so its gap with that may be too wide."]}, "run_times": {"this_property": ["Drawing of randomly displaced supercells: 2 s on 4 vCPUs (AMD EPYC).", "r²SCAN+rVV10 single point, 52 runs: from 50 s (80 atoms, 4 k-points) to 13 min (80 atoms, 8 k-points) on 4 vCPUs, summing to 2.5 h.", "r²SCAN+rVV10 single point, 5 runs: from 4 s (60 atoms, 9 k-points) to 5 s (100 atoms, 12 k-points) on one H100 GPU, summing to 21 s.", "r²SCAN+rVV10 single point, 17 runs: from 23 s (60 atoms, 8 k-points) to 1.8 min (80 atoms, 8 k-points) on 16 vCPUs (AMD EPYC), summing to 16 min.", "r²SCAN DFPT permittivity and Born charges with their ground state (20 atoms, 49 k-points, 242-point k-mesh for the density and further k-points of its own for the field's response): 10 s on one H100 GPU.", "phono3py and FourPhonon, phonon Boltzmann transport with three-phonon scattering and randomly sampled four-phonon processes, after a fit of force constants to given forces (20 atoms, 363 three-phonon q-points): 6.2 min on 16 vCPUs (AMD EPYC).", "Together these used 16 vCPU-hours and 32 s of an H100."]}}